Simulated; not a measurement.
{"formula": "Fe2Rh", "space_group": "I4/mmm", "property": "plasma frequency and Fermi velocity", "method": {"name": "r²SCAN", "program": "The DFT code and BoltzTraP2 26.3.1", "known_error": "In our tests on 28 metals, its plasma frequencies missed the measured ones by 13% in the median and were mostly too high, most of all in the magnets Fe and FeSn, at 1.7 and 2.6 times the measured."}, "notes": ["BoltzTraP2 interpolated the bands from 525 irreducible k-points. The sums over the Fermi surface are at 300 K, without spin–orbit coupling. The plasma frequency is Drude's, unscreened. All electrons are taken to have one mean free path λ, which isn't calculated. Correlations that make electrons heavier are left out.", "These are the figures of the magnetic order that is given, and can change much with that order.", "The remaining notes are on the crystal's structure and ground state.", "r²SCAN puts the magnetic metals Cr, Fe and Co too low in energy beside many of their compounds, so one that has been made can seem unstable, most of all where that element is among its competing phases.", "r²SCAN can give a metal moments that are too large, or that the real one lacks, and can choose the wrong order."], "caution": "The crystal's structure or ground state is in some doubt; see the notes after the results.", "values": {"plasma_frequency_eV": 6.06, "rms_fermi_velocity_1e5_m_per_s": 5.83, "resistivity_times_mean_free_path_1e-16_ohm_m2": 9.92, "lowest_plasma_frequency_eV": 6.03, "highest_plasma_frequency_eV": 6.14, "resistivity_times_mean_free_path_along_best_axis_1e-16_ohm_m2": 9.39, "resistivity_times_mean_free_path_along_worst_axis_1e-16_ohm_m2": 11.2, "spin_polarisation_of_current_percent": 50}, "structure": {"cell": {"a": 2.925, "c": 9.016}, "sites": [["Fe", "4e", 0, 0, 0.3296], ["Rh", "2a", 0, 0, 0]], "relaxed_in": "r²SCAN", "starting_structure": "a calculated one from the Open Quantum Materials Database"}, "ground_state": {"method": "r²SCAN", "program": "dft", "energy_above_hull_meV_per_atom": 3, "magnetic_order": "ferromagnetic"}, "notes_on_the_results": {"notes": ["The plasma frequency is 6.03 eV in the ab plane and 6.14 along c, with a root mean square of 6.06.", "The resistivity times λ is 9.39 × 10⁻¹⁶ Ω m² in the ab plane and 11.2 along c, with a harmonic mean of 9.92.", "The mean plasma frequency is 5.25 eV for the majority spin and 3.04 eV for the minority spin, which add in squares. In these sums the two spins have 0.11 and 0.42 states per eV and atom, with root-mean-square velocities of 11.0 and 3.29 × 10⁵ m/s. With one relaxation time, the current's spin polarisation is 50%, in favour of the majority spin.", "The remaining notes are on the crystal's structure and ground state.", "The ground state leaves out spin–orbit coupling, which is strong on Rh, and can change or remove the moments, and with them the order and any gap."]}, "run_times": {"this_property": ["r²SCAN single point with band energies, 2 runs (3 atoms, 6,561 k-points, spin-polarised): 21 s (bands at 180 k-points) and 26 s (bands at 320 k-points) on 4 vCPUs (AMD EPYC).", "r²SCAN single point with band energies (3 atoms, 6,561 k-points, bands at 525 k-points, spin-polarised): 11 s on 16 vCPUs (AMD EPYC).", "BoltzTraP2, band interpolation and Boltzmann transport, 2 runs (3 atoms, 6 bands): 20 s (180 irreducible k-points) and 20 s (525 irreducible k-points) on 4 vCPUs (AMD EPYC).", "Together these used 8.7 vCPU-minutes."]}}